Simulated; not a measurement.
{"formula": "MnCrAsO6", "space_group": "P4_2nm", "property": "magnetic ordering temperature, exchange couplings and magnons", "method": {"name": "r²SCAN+U (U = 1.7 eV on Mn and 1 eV on Cr) fit to collinear orders' energies, with a classical Monte Carlo", "program": "The DFT code and UppASD 6.0.2", "known_error": "On oxides and fluorides with a U it was mostly too low, and came within a quarter of the measured ordering temperature for 7 of 9 in our first test but only 1 of 11 in a second, where it gave 0.1 to 2 times the measured one, and it was far too high for a ferromagnetic iodide."}, "notes": ["The couplings are from the energies of collinear orders, with the relaxed crystal held. 25 runs were made, in cells of up to 36 atoms. The k-meshes have 50 to 100 points.", "The Curie–Weiss temperature is much rougher than an ordering temperature, and can have the wrong sign where couplings compete.", "A coupling's neighbours are the number of such pairs that an atom of its first site has, on average.", "With the same couplings, quantum spins S would have mean-field and Curie–Weiss temperatures (S + 1)/S times as large as these classical ones.", "With a U the couplings and magnons may still be too strong. Classical spins order too low, which can hide that in the temperature.", "The remaining notes are on the crystal's structure and ground state.", "In our tests on oxides, the gap in r²SCAN with a U missed measured ones by 0.5 eV on average, and was about as often too wide as too narrow.", "r²SCAN+U can choose the wrong magnetic order, or give one to a crystal that really has none."], "values": {"curie_temperature_K": 72, "mean_field_temperature_K": 120, "curie_weiss_temperature_K": -123, "model_keeps_the_order": true, "magnon_bandwidth_meV": 31, "mean_spins_with_what_they_induce_μB": {"Mn": 3.0, "Cr": 3.0}, "chief_couplings": [{"pair": "Mn–Cr", "distance_Å": 2.85, "neighbours": 1, "spins": "opposed", "J_meV": -13.4}, {"pair": "Mn–Cr", "distance_Å": 3.46, "neighbours": 4, "spins": "opposed", "J_meV": -4.3}, {"pair": "Mn–Cr", "distance_Å": 5.26, "neighbours": 4, "spins": "opposed", "J_meV": -0.19}, {"pair": "Mn–Mn", "distance_Å": 4.42, "neighbours": 4, "spins": "parallel", "J_meV": -0.7}, {"pair": "Mn–Mn", "distance_Å": 5.34, "neighbours": 4, "spins": "parallel", "J_meV": 1.3}, {"pair": "Mn–Mn", "distance_Å": 5.34, "neighbours": 4, "spins": "parallel", "J_meV": 0.5}, {"pair": "Mn–Mn", "distance_Å": 6.25, "neighbours": 2, "spins": "parallel", "J_meV": -0.7}, {"pair": "Cr–Cr", "distance_Å": 4.42, "neighbours": 4, "spins": "parallel", "J_meV": -0.8}, {"pair": "Cr–Cr", "distance_Å": 5.34, "neighbours": 4, "spins": "parallel", "J_meV": -0.16}, {"pair": "Cr–Cr", "distance_Å": 5.34, "neighbours": 4, "spins": "parallel", "J_meV": 0.08}, {"pair": "Cr–Cr", "distance_Å": 6.25, "neighbours": 2, "spins": "parallel", "J_meV": -0.41}]}, "structure": {"cell": {"a": 4.422, "c": 8.652}, "sites": [["Mn", "2a", 0, 0, 0], ["Cr", "2a", 0, 0, 0.3294], ["As", "2a", 0, 0, 0.6639], ["O", "4c", 0.1861, 0.1861, 0.8267], ["O", "4c", 0.1942, 0.1942, 0.5061], ["O", "4c", 0.2041, 0.2041, 0.1601]], "relaxed_in": "r²SCAN+U (U = 1.7 eV on Mn and 1 eV on Cr)", "starting_structure": "a calculated one from the Alexandria database"}, "ground_state": {"method": "r²SCAN+U", "program": "dft", "energy_above_hull_meV_per_atom": 1, "magnetic_order": "ferrimagnetic"}, "notes_on_the_results": {"notes": ["They are fitted to E = −Σ J e·e over pairs of unit vectors, so a positive J favours parallel spins. There are 15 couplings, out to 7.3 Å, which take in those of longer bonds. Of the couplings, 3 are too small to tell from none, and taken as none. The fit has no separate term for 5 bonds within that reach. The fit misses the energies by 0.14 meV per spin, where those energies span 31 meV per spin.", "All of one atom's couplings add up to: Mn +34.6, Cr +26.9 meV. In such a sum each counts as positive where it favours this order. In the model, parallel spins lie 31 meV per spin above this order, with the structure held.", "In the model this order is stable against every small turn, so no spiral, canting or other order lies lower.", "The magnons are from linear spin-wave theory without anisotropy, and long waves travel at 8.2 km/s in the fastest direction and 4.3 in the slowest."]}, "run_times": {"this_property": ["r²SCAN+U single point, 6 runs (spin-polarised): from 17 s (18 atoms, 100 k-points) to 28 s (36 atoms, 50 k-points) on 4 vCPUs (AMD EPYC), summing to 2.3 min.", "r²SCAN+U single point, 19 runs (36 atoms, spin-polarised): from 16 s (75 k-points) to 63 s (60 k-points) on 16 vCPUs (AMD EPYC), summing to 9.4 min.", "UppASD, classical Heisenberg Monte Carlo temperature scan with the model's ground state and spin waves (4 spins and 46 couplings per cell, supercells of some thousands of spins): 16 s on 16 vCPUs (Intel Xeon).", "Together these used 2.7 vCPU-hours."]}}